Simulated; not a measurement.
{"formula": "CsPb2Cl5", "space_group": "I4/mcm", "property": "spin–orbit splittings at the band edges", "method": {"name": "r²SCAN with spin–orbit coupling", "program": "dft", "known_error": "In our tests on 11 semiconductors with no atom heavier than tellurium, r²SCAN's split-off energies were typically 5% under the measured ones (in Carrier and Wei, arXiv:cond-mat/0403409), while its gaps are usually too narrow, and its spin splittings have had only one test against measurement (Sakano et al., arXiv:1205.3005)."}, "notes": ["The bands, and so the gap, were made self-consistent with spin–orbit coupling, with no atom moved.", "The crystal has an inversion, which with time reversal keeps every level twofold, so no band's spins are split.", "Coordinates of k are in the reciprocal axes of the conventional cell.", "The remaining notes are on the crystal's structure and ground state.", "Without spin–orbit coupling, the gap in r²SCAN+rVV10 of a halide of Tl or Pb is typically about 10% too narrow.", "With spin–orbit coupling a gap in r²SCAN+rVV10 is usually too narrow, so it needn't be nearer the real one than the gap without."], "values": {"r²SCAN_gap_without_the_coupling_eV": 4.24, "r²SCAN_gap_with_the_coupling_eV": 3.48, "valence_top_at": "near k = (0.27, 0.25, 0.98)", "conduction_bottom_at": "zone-boundary point k = (0, 0, 1)", "valence_spin_splitting_meV": 0, "valence_spin_splitting_coefficient_α_eV_Å": 0, "conduction_spin_splitting_meV": 0, "conduction_spin_splitting_coefficient_α_eV_Å": 0}, "measured": ["Measured: optical gap 4.46 eV (powder, diffuse reflectance onset).", "Measured: optical gap 4.27 eV (from a direct Tauc plot, at an unstated temperature, by optical absorption, on a thin single-crystal plate)."], "structure": {"cell": {"a": 8.083, "c": 14.506}, "sites": [["Cs", "4a", 0, 0, 0.25], ["Pb", "8h", 0.1651, 0.6651, 0], ["Cl", "4c", 0, 0, 0], ["Cl", "16l", 0.1537, 0.6537, 0.3725]], "relaxed_in": "r²SCAN+rVV10", "starting_structure": "a measured one from the Crystallography Open Database"}, "ground_state": {"method": "r²SCAN+rVV10", "program": "dft", "energy_above_hull_meV_per_atom": 0, "magnetic_order": "none"}, "notes_on_the_results": {"notes": ["Without the coupling, neither edge is a threefold level that lies clear of the other bands, so no split-off energy is given."]}, "run_times": {"this_property": ["r²SCAN single point, 2 runs (16 atoms): 12 s (3×3×3 k-mesh) and 17 s (5×5×5 k-mesh) on 4 vCPUs (AMD EPYC).", "r²SCAN single point with band energies, 2 runs (16 atoms, 3×3×3 k-mesh): 8 s (bands at 37 k-points) and 11 s (bands at 42 k-points) on 16 vCPUs (AMD EPYC).", "r²SCAN single point with band energies (16 atoms, 3×3×3 k-mesh, bands at 25 k-points): 19 s on 4 vCPUs (AMD EPYC).", "r²SCAN+SOC single point with band energies (16 atoms, 3×3×3 k-mesh, with a search for the band edges over many further k-points): 16 s on 16 vCPUs (AMD EPYC).", "Together these used 13 vCPU-minutes."]}}